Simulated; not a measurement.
{"formula": "In2GeS4", "space_group": "Pnma", "property": "point defect", "of": {"defect": "Mn on Ge's site"}, "method": {"name": "HSE06 supercell at one k-point, with the atoms held where r²SCAN left them after a search in PBEsol, and corrected for its size", "program": "VASP 6.6.1, with our DFT code for the band gap and the permittivities, and pydefect 0.10.1 for the correction", "known_error": "Twelve levels of V to Ni in five semiconductors, none an oxide or halide, lay 0.2 eV too near the valence band on average and up to 0.75."}, "notes": ["Charges from +3 to −1 were calculated, in a supercell of 84 atoms whose images lie 11.7 Å apart. There, at one mean-value k-point, away from Γ, VASP relaxed 29 defect structures with PBEsol, and then, with r²SCAN, the best at each charge that the defect held. A relaxation stops, often at its first step in the second functional, once it is predicted to gain under 4 meV more in the first or 8 meV in the second, and that gain is counted. One that runs out of steps may have up to 50 meV left. The size correction (after Kumagai and Oba) uses a static permittivity of 13 to 21 by axis.", "Only the nearest neighbours are listed, so longer bonds may be left out."], "caution": "Some of these results are doubtful; see the notes after them.", "values": {"host_band_gap_eV": 1.29, "stable_charges": [0], "transition_levels": []}, "structure": {"cell": {"a": 12.707, "b": 3.891, "c": 12.839}, "sites": [["In", "4c", 0.0711, 0.25, 0.0955], ["In", "4c", 0.1247, 0.25, 0.6371], ["Ge", "4c", 0.3189, 0.25, 0.8662], ["S", "4c", 0.0889, 0.25, 0.4478], ["S", "4c", 0.265, 0.25, 0.1877], ["S", "4c", 0.3803, 0.25, 0.4741], ["S", "4c", 0.4673, 0.25, 0.7421]], "relaxed_in": "r²SCAN", "starting_structure": "a guess, made by putting other elements into another crystal's structure, and relaxing or resizing it with learned potentials"}, "ground_state": {"method": "r²SCAN", "program": "our DFT code", "energy_above_hull_meV_per_atom": 43, "magnetic_order": "none"}, "notes_on_the_results": {"notes": ["VASP then ran HSE06 on three of the defect's structures and on the perfect cell, with the atoms held. Those are the states that were stable in r²SCAN or might become so, with any other spin that lay lowest in PBEsol but that neither of the two could hold, and the hybrid hasn't tested any other charge. The valence-band top is the perfect cell's highest level, moved by r²SCAN's step from its k-point to the true top, and the gap of 1.3 eV is HSE06's by our DFT code.", "The defect is neutral at every Fermi level, with no level found in the gap. No positive state was found to be stable in the gap. No negative state was found to be stable in the gap (though the crossing (0/−1) lies only 0.49 eV inside the conduction band).", "Counting from the valence-band top, the study from r²SCAN's energies, in the same gap, has no level in the gap.", "At a charge of 0, with five unpaired electrons and 98% of the atoms' spin on one Mn, it has 3 S at 2.44 Å, where Ge had 3 S at 2.47 to 2.50 Å.", "In HSE06 some of the charge is in a band at a charge of +1, so that state is left out.", "At a charge of +1 at least one starting structure didn't settle, or rearranged the whole cell, and is left out. Where Mn has a partly filled d or f shell, its levels are less sure, since its structures and spins come from semilocal functionals, and a hybrid too can misplace such a shell.", "The remaining notes are on the crystal's structure and ground state.", "At its size, the gap in r²SCAN is typically 20 to 40% too narrow, by our tests, and can be under half the real one."]}, "run_times": {"this_property": ["Our DFT code, r²SCAN single point (28 atoms, 20 k-points): 21 s on 4 vCPUs (AMD EPYC).", "Our DFT code, HSE06 single point (28 atoms, 24 k-points): 3.4 min on 32 vCPUs (AMD EPYC).", "Our DFT code, r²SCAN single point with band energies (28 atoms, 32 k-points, bands at 4 k-points): 24 s on 4 vCPUs (AMD EPYC).", "Our DFT code, r²SCAN DFPT Γ-point phonons, permittivity and Born charges with their ground state (28 atoms, 40 k-points, 176-point k-mesh for the density and further k-points of its own for the field's response): 5.3 min on 16 vCPUs (AMD EPYC).", "pydefect, finite-size charge corrections, 30 runs: 2 to 4 s each on 4 vCPUs, summing to 75 s.", "Its runs, timed or not, include those on the perfect crystal, and the semilocal search for the defect's structures."]}}